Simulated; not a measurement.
{"material": "amorphous Ge₄₄Se₃₅Te₂₁", "nominal_atomic_percent": {"Ge": 44.0, "Se": 35.0, "Te": 21.0}, "how_its_cells_were_made": "A learned potential (a NEP) cooled 6 melts of about 100 atoms (starting temperature 1200 K) at 0.7 K/ps, under 0.3 GPa, and another, PET-MAD, annealed them. VASP, in r²SCAN+rVV10 without spin, then relaxed each glass's atoms and volume at 0 K. The melts were cooled under a load, which was chosen to bring six trial glasses near their measured densities. So fast a quench leaves more disorder than a real glass has, and the composition may really crystallise or unmix.", "cells": 6, "density": {"method": "The volume that VASP's r²SCAN+rVV10 gave after the learned potential's quench.", "known_error": "It was about 4% under the measured density in 32 chalcogenide glasses and films.", "g_per_cm3": 4.98}, "thermal_conductivity": {"method": "Calculated by the harmonic theory of Allen and Feldman, in r²SCAN+rVV10 without spin, by our plane-wave PAW DFT code. That relaxed each cell's atoms again at its volume, to 0.003 eV/Å, and found its force constants by perturbation theory, at 300 eV and Γ. They were interpolated to 4×4×4 wavevectors, with the long-ranged forces of the Born charges. Those forces are left out in cells 1 and 2, where the filled and empty levels at that k-point, which may be a defect's, lie within 0.5 eV, and the levels there are smeared by 0.05 eV. A mode's diffusivity sums its couplings to the others by the heat flux, and we gave that sum's delta function a Gaussian's standard deviation of 0.37 to 0.38 meV, which is four spacings of the lower half of the modes. The modes have Bose–Einstein statistics, and the structure is frozen at every temperature. Anharmonicity, the long free paths of sound waves, any electrons' heat and a film's interfaces are left out.", "known_error": "It usually reads low, and it failed its check on changes. For about 35 chalcogenide glasses and films at room temperature, it gave a median of about 0.75 of the measured value, and 0.6 to 1.15 for eight in ten. Most bulk selenides read about 0.7, as did Ge₂Sb₂Te₅, the best-measured film, while one laboratory's films and two Te-rich glasses mostly read high. It followed the changes among bulk Ge–Ga–Se glasses, but among like tellurides it did worse than assuming none. Other temperatures are unchecked, and many such glasses soften or crystallise below 600 K.", "numerical_tests": "In tests on about ten chalcogenide cells, another k-point moved the value at 300 K by up to 4%, and the recommended 500 eV by about 1% at most. Leaving out the Born charges' forces lowered it by 2 to 6%. VASP's force constants, with our own sum, gave 7% more in one cell. Twice the atoms moved GeSe₂'s by −1 ± 3%.", "at_300_k_w_per_m_k": 0.169, "its_standard_error_over_the_cells": 0.005, "by_cell_at_300_k_w_per_m_k": {"1": 0.159, "2": 0.185, "3": 0.182, "4": 0.165, "5": 0.16, "6": 0.166}, "thermal_diffusivity_at_300_k_mm2_per_s": 0.123, "by_temperature_w_per_m_k": {"100 K": 0.154, "150 K": 0.163, "200 K": 0.166, "250 K": 0.168, "300 K": 0.169, "400 K": 0.17, "500 K": 0.171, "600 K": 0.171}}, "minimum_thermal_conductivity": {"method": "Cahill and Pohl's formula, for comparison, with the speeds of sound from Voigt's averages of VASP's r²SCAN+rVV10 elastic constants. For those a learned potential proposed how the ions follow a strain.", "known_error": "It reads high. For about 35 chalcogenides, the value at 300 K was a median 1.3 times the measured one, and 1.1 to 2.1 for eight in ten. Such cells' Young's moduli average about 14% under the measured ones, so the speeds are probably a little low.", "longitudinal_and_transverse_speeds_km_per_s": [2.54, 1.4], "at_300_k_w_per_m_k": 0.31, "at_high_temperature_w_per_m_k": 0.32}, "thermodynamics": {"method": "Our harmonic sums over the same r²SCAN+rVV10 modes of our DFT code, at constant volume.", "known_error": "They weren't checked against measurements. They leave out anharmonicity, expansion, the glass transition and the configurational entropy.", "heat_capacity_j_per_g_k": {"100 K": 0.212, "150 K": 0.247, "200 K": 0.263, "250 K": 0.272, "300 K": 0.277, "400 K": 0.282, "500 K": 0.284, "600 K": 0.286}, "vibrational_entropy_at_300_k_j_per_k_and_mole_of_atoms": 42.4, "zero_point_energy_mev_per_atom": 24.3}, "vibrations": {"method": "Our sums over the same harmonic r²SCAN+rVV10 modes and Allen–Feldman diffusivities of our DFT code, with the cells pooled. A participation ratio is 1 where all atoms share a mode's energy equally.", "known_error": "They weren't checked against measurements. In four cells of various glasses, VASP's wavenumbers agreed within about 5 cm⁻¹ (root mean square). So small a cell describes the lowest band poorly, and overstates a localised mode's participation ratio.", "columns": ["per cent of the modes", "their mean diffusivity in mm²/s", "per cent of the conductivity at 300 K", "their mean participation ratio at Γ", "per cent of the infrared intensity at Γ, by the Born charges of cells 3, 4, 5 and 6"], "by_wavenumber_per_cm": {"0 to 20": [1.8, 0.599, 9.0, 0.4, 0.3], "20 to 40": [7.8, 0.331, 21.9, 0.43, 1.8], "40 to 60": [11.3, 0.229, 22.0, 0.47, 3.4], "60 to 80": [12.7, 0.173, 18.5, 0.47, 4.3], "80 to 100": [11.3, 0.124, 11.7, 0.45, 6.4], "100 to 120": [7.5, 0.077, 4.8, 0.34, 6.0], "120 to 140": [5.9, 0.051, 2.4, 0.22, 7.3], "140 to 160": [6.6, 0.042, 2.3, 0.2, 11.0], "160 to 180": [7.0, 0.044, 2.5, 0.2, 13.0], "180 to 200": [6.1, 0.035, 1.7, 0.16, 11.0], "200 to 220": [6.0, 0.031, 1.5, 0.15, 9.3], "220 to 240": [4.6, 0.022, 0.8, 0.11, 8.1], "240 to 260": [4.2, 0.015, 0.5, 0.08, 6.9], "260 to 280": [4.1, 0.011, 0.3, 0.08, 6.0], "280 to 300": [2.6, 0.008, 0.2, 0.06, 3.8], "300 to 320": [0.6, 0.002, 0.0, 0.03, 1.3]}}, "dielectric_response": {"method": "Perturbation theory in r²SCAN+rVV10 by our DFT code, on one shifted k-point, with the ions' part from the harmonic modes at Γ. One soft mode can dominate that part in a cell, so these are medians over cells 3, 4, 5 and 6.", "known_error": "These weren't checked against measurements, and defect levels in a quenched cell's gap can inflate them. In 99 chalcogenide cells the electronic constant was a median 6% above that of a method in VASP, and the static one 9%. In cells 3, 4 and 5, the program warned that the k-points may be too few for this response.", "electronic_dielectric_constant": 12.8, "static_dielectric_constant": 23.8, "mean_born_charges_e": {"Ge": 2.27, "Se": -1.95, "Te": -1.51}}, "run_times": ["r²SCAN+rVV10 relaxation, perturbation theory and Allen–Feldman sums in our DFT code, 2 runs (100 atoms): 851 to 1,031 s each on 16 vCPUs (AMD EPYC).", "r²SCAN+rVV10 relaxation, perturbation theory with a field and Allen–Feldman sums in our DFT code, 4 runs (100 atoms): 999 to 1,089 s each on 16 vCPUs (AMD EPYC)."]}